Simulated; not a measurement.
{"formula": "MnTiS4", "space_group": "P2/m", "property": "surface energy and band edges", "of": {"face": "(0 0 1)", "termination": "2 S, with MnTi at 1.38 Å beneath it as cut"}, "method": {"name": "r²SCAN+rVV10 on a slab, with HSE06 for the band edges that are marked so", "program": "dft", "known_error": "Magnets with a gap are untested, and on ten faces of other crystals ionisation energies were on average 0.8 eV too low in r²SCAN and 0.4 eV off in HSE06, and up to 1.7 and 1.1 too low."}, "notes": ["Those differ slightly, which adds to the error of any difference between the runs, and can by itself fail a check.", "The slab was started in the crystal's magnetic order, and no other was tried at the face.", "Layers, chains or molecules can stay where the learned potential left them, with forces under the limit, so the outer atoms' moves are unsure.", "The moments are sizes, for each element's outermost atoms, however deep those lie. Each is within a sphere whose radius is about 0.4 of its atom's shortest bond, so a change in that bond at the face changes the value by that alone.", "The cut breaks no bond between nearest neighbours.", "The slab's atoms weren't shaken in DFT, so any distortion that orders the orbitals at the face may have been missed. In our tests with a U on six faces whose ions have a choice of orbitals, shaking lowered two surface energies, by 12 and 23%.", "The slab is bare and stoichiometric. A learned potential (PET-OMat) chose its cut and starting positions, from which r²SCAN+rVV10 relaxed it, with its middle held. A reconstruction may have been missed.", "The remaining notes are on the crystal's structure and ground state.", "r²SCAN+rVV10 can choose the wrong magnetic order, or give one to a crystal that really has none."], "caution": "The crystal's structure or ground state is in some doubt; see the notes after the results.", "values": {"surface_energy_J_per_m2": 0.16, "cleavage_energy_meV_per_A2": 20.2, "ionisation_energy_eV": 5.91, "electron_affinity_eV": 5.74, "ionisation_energy_hse06_eV": 6.09, "electron_affinity_hse06_eV": 5.62, "gap_at_face_eV": 0.17, "tensile_surface_stress_averaged_over_directions_N_per_m": 0.0, "outer_atoms_move_out_from_slab_middle_A": {"S": 0.0}, "moment_within_spheres_of_topmost_atoms_μB": {"Mn": 2.92}, "their_moment_within_spheres_in_the_crystal_μB": {"Mn": 2.92}}, "structure": {"cell": {"a": 5.794, "b": 3.376, "c": 6.183, "beta": 107.85}, "sites": [["Mn", "1a", 0, 0, 0], ["Ti", "1e", 0.5, 0.5, 0], ["S", "2m", 0.2486, 0, 0.7627], ["S", "2n", 0.2314, 0.5, 0.2312]], "relaxed_in": "r²SCAN+rVV10", "starting_structure": "a calculated one from the Alexandria database", "slab": {"atoms": 36, "thickness_A": 17.7, "surface_cell": {"a": 3.38, "b": 11.59, "gamma": 90.0}}}, "ground_state": {"method": "r²SCAN+rVV10", "program": "dft", "energy_above_hull_meV_per_atom": 32, "magnetic_order": "antiferromagnetic"}, "notes_on_the_results": {"notes": ["The remaining notes are on the crystal's structure and ground state.", "Calculated moments can open a gap as narrow as this crystal's in one that is really a metal, as r²SCAN's do in TaSe₂, though a real gap may also be wider."]}, "run_times": {"this_property": ["The learned potential PET-OMat, first guess at the structure, which DFT may not use (12 atoms): 9 s on 4 vCPUs (Intel Xeon).", "The learned potential PET-OMat, screening and relaxations of candidate slabs (at most 96 atoms, 13 faces): 4.7 min on 16 vCPUs (AMD EPYC).", "r²SCAN+rVV10 relaxation in a fixed cell, 2 runs (14 k-points, spin-polarised, cell with vacuum): 21 s (24 atoms, 3 steps) and 24 s (36 atoms, 2 steps) on 16 vCPUs (AMD EPYC).", "r²SCAN+rVV10 single point, 4 runs (spin-polarised): from 8 s (24 atoms, 10 k-points, cell with vacuum) to 27 s (36 atoms, 27 k-points, cell with vacuum) on 16 vCPUs (AMD EPYC), summing to 59 s.", "r²SCAN+rVV10 single point with band energies, 2 runs (spin-polarised): 8 s (12 atoms, 108 k-points, bands at 1 k-point) and 51 s (36 atoms, 27 k-points, bands at 23 k-points, cell with vacuum) on 16 vCPUs (AMD EPYC).", "r²SCAN+rVV10 single point with band energies (12 atoms, 30 k-points, bands at 1 k-point, spin-polarised): 12 s on 4 vCPUs (AMD EPYC).", "HSE06 single point with band energies, 2 runs (12 atoms, 30 k-points, spin-polarised): 37 s (bands at 7 k-points) and 42 s (bands at 5 k-points) on 16 vCPUs (AMD EPYC).", "PBEsol+U single point, 6 runs (12 atoms, 12 k-points, spin-polarised): 7 to 16 s each on 4 vCPUs (AMD EPYC), summing to 56 s.", "PBEsol+U search for the lowest filling of the orbitals (12 atoms, 12 k-points, spin-polarised, light settings): 20 s on 4 vCPUs (AMD EPYC).", "HSE06 single point with band energies (12 atoms, 30 k-points, bands at 7 k-points, spin-polarised): 3.0 min on 16 vCPUs (AMD EPYC).", "HSE06 single point (24 atoms, 10 k-points, spin-polarised, cell with vacuum): 64 s on 16 vCPUs (AMD EPYC).", "Together these used 3.5 vCPU-hours."]}}